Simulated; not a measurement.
{"formula": "La3IrPt", "space_group": "C2/m", "property": "plasma frequency and Fermi velocity", "method": {"name": "r²SCAN", "program": "The DFT code and BoltzTraP2 26.3.1", "known_error": "In our tests on 28 metals, its plasma frequencies missed the measured ones by 13% in the median and were mostly too high, most of all in the magnets Fe and FeSn, at 1.7 and 2.6 times the measured."}, "notes": ["BoltzTraP2 interpolated the bands from 481 irreducible k-points. The sums over the Fermi surface are at 300 K, without spin–orbit coupling. The plasma frequency is Drude's, unscreened. All electrons are taken to have one mean free path λ, which isn't calculated. Correlations that make electrons heavier are left out."], "structure": {"cell": {"a": 15.131, "b": 4.34, "c": 9.866, "beta": 106.38}, "sites": [["La", "4i", 0.0307, 0, 0.3034], ["La", "4i", 0.3059, 0, 0.3656], ["La", "4i", 0.3552, 0, 0.9978], ["Ir", "4i", 0.1632, 0, 0.8146], ["Pt", "4i", 0.3383, 0, 0.6846]], "relaxed_in": "r²SCAN", "starting_structure": "a calculated one from the Alexandria database"}, "values": {"plasma_frequency_eV": 2.51, "rms_fermi_velocity_1e5_m_per_s": 3.41, "resistivity_times_mean_free_path_1e-16_ohm_m2": 28.1, "lowest_plasma_frequency_eV": 2.31, "highest_plasma_frequency_eV": 2.73, "resistivity_times_mean_free_path_along_best_axis_1e-16_ohm_m2": 24.9, "resistivity_times_mean_free_path_along_worst_axis_1e-16_ohm_m2": 30.6}, "ground_state": {"method": "r²SCAN", "program": "dft", "energy_above_hull_meV_per_atom": 28, "magnetic_order": "none"}, "notes_on_the_results": {"notes": ["The plasma frequency is 2.73 eV at 2° from a, 2.46 along b and 2.31 at 2° from the normal to the ab plane, with a root mean square of 2.51. On their own k-mesh, these sums have 0.64 states per eV and atom at the Fermi level.", "The resistivity times λ is 24.9 × 10⁻¹⁶ Ω m² at 2° from a, 29.6 along b and 30.6 at 2° from the normal to the ab plane, with a harmonic mean of 28.1."]}, "run_times": {"this_property": ["r²SCAN single point with band energies, 5 runs (10 atoms, 144 k-points): from 15 s (bands at 80 k-points) to 32 s (bands at 481 k-points) on 16 vCPUs (AMD EPYC), summing to 2.0 min.", "BoltzTraP2, band interpolation and Boltzmann transport, 3 runs (10 atoms, 7 bands): from 3 s (80 irreducible k-points) to 4 s (481 irreducible k-points) on 4 vCPUs (AMD EPYC), summing to 11 s.", "Together these used 34 vCPU-minutes."]}}